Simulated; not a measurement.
{"formula": "Ca3Ti5O12", "space_group": "C2/c", "property": "effective masses", "method": {"name": "r²SCAN+U without spin–orbit coupling or phonons, as the bare bands' conductivity masses, averaged over each edge's carriers at 300 K", "program": "The DFT code and BoltzTraP2 26.3.1"}, "notes": ["A carrier's mass is the harmonic mean over directions.", "The distance to the next band is the least at one k-point, among the states within 0.1 eV of the edge.", "The moments are held in their order, which a real crystal may have lost at 300 K. Another order, even of nearly the same energy, can halve or double a heavy mass.", "Values are capped at 50 mₑ. A heavier mass is only rough, and the interpolation's noise can make it far too light.", "These masses can depend strongly on the U, and with the same U two codes differed by a quarter in one of our tests. Real carriers in such a crystal may hop as small polarons, which are left out.", "Coordinates of k are in the reciprocal axes of the conventional cell.", "The remaining notes are on the crystal's structure and ground state.", "The crystal's structure is within 0.1 Å of space group R-3c.", "r²SCAN+U can choose the wrong magnetic order, or give one to a crystal that really has none.", "A U can give moments to a compound with one d electron that really has none, as it does the metal SrVO₃, and VO₂, whose ions really pair.", "With a U, an order of the d orbitals can distort a crystal far more than it really does."], "caution": "Some of these results are doubtful; see the notes after them.", "structure": {"cell": {"a": 12.593, "b": 17.816, "c": 10.891, "beta": 125.3}, "sites": [["Ca", "4e", 0, 0.1244, 0.25], ["Ca", "4e", 0, 0.6251, 0.25], ["Ca", "8f", 0.0616, 0.1871, 0.6249], ["Ca", "8f", 0.1871, 0.437, 0.3758], ["Ti", "4a", 0, 0, 0], ["Ti", "4b", 0, 0.5, 0], ["Ti", "4c", 0.25, 0.25, 0], ["Ti", "4d", 0.25, 0.25, 0.5], ["Ti", "8f", 0.0621, 0.3118, 0.1254], ["Ti", "8f", 0.1888, 0.0624, 0.8743], ["Ti", "8f", 0.249, 0.1247, 0.2474], ["O", "8f", 0.0079, 0.4067, 0.1208], ["O", "8f", 0.0541, 0.2384, 0.4145], ["O", "8f", 0.08, 0.0992, 0.097], ["O", "8f", 0.086, 0.293, 0.9789], ["O", "8f", 0.1112, 0.0098, 0.4146], ["O", "8f", 0.1356, 0.4494, 0.7075], ["O", "8f", 0.1375, 0.1568, 0.8807], ["O", "8f", 0.1378, 0.4591, 0.9804], ["O", "8f", 0.1469, 0.0608, 0.6846], ["O", "8f", 0.1834, 0.2989, 0.8015], ["O", "8f", 0.2109, 0.3079, 0.3202], ["O", "8f", 0.233, 0.1473, 0.3976]], "relaxed_in": "r²SCAN+U (U = 1.4 eV on Ti)", "starting_structure": "a calculated one from the Alexandria database"}, "values": {"electron_mass_mₑ": 6.8, "electron_masses_by_direction_mₑ": {"at 9° from c": 4.7, "along b": 8.1, "at 9° from the normal to the bc plane": 9.5}, "electron_density_of_states_mass_mₑ": 7.0, "effective_density_of_conduction_states_at_300_K_per_cm3": 4.7e+20, "conduction_bottom_at": "Γ", "distance_to_the_next_conduction_band_of_its_spin_eV": 0.0, "hole_mass_mₑ": "over 50", "hole_masses_by_direction_mₑ": {"along b": "over 50", "along a": "over 50", "normal to the ab plane": "over 50"}, "hole_density_of_states_mass_mₑ": 20, "effective_density_of_valence_states_at_300_K_per_cm3": 2.2e+21, "valence_top_at": "zone-boundary point k = (0.5, 0.5, −0.5)", "distance_to_the_next_valence_band_of_its_spin_eV": 0.0}, "ground_state": {"method": "r²SCAN+U", "program": "dft", "energy_above_hull_meV_per_atom": 9, "magnetic_order": "antiferromagnetic", "kind_of_order_is_decided_in_this_method": false}, "notes_on_the_results": {"notes": ["Holes, whose edge lies at the zone-boundary point k = (0.5, 0.5, −0.5): 56 mₑ along b, 86 along a and 290 normal to the ab plane, with a harmonic mean of 90. Their density-of-states mass, with all bands and valleys, is 19.7 mₑ. At the edge's own wavevector, the next band of its spin lies 0.03 eV lower. Among the states within 0.1 eV of the edge, that vertical distance falls to zero.", "The remaining notes are on the crystal's structure and ground state.", "The crystal's relaxation began in space group Ia-3d with 80 atoms in the primitive cell, and didn't keep that symmetry.", "The magnetic order is undecided, since the lowest states are too close to rank with confidence."], "on_the_method": {"known_error": "We have no test on magnets or on bands as narrow as its electrons' and holes', whose masses depend strongly on the functional and the U, and whose real carriers often hop as small polarons."}}, "run_times": {"this_property": ["r²SCAN+U single point with band energies, 6 runs (80 atoms, 48 k-points, spin-polarised): from 3.1 min (bands at 36 k-points) to 19 min (bands at 320 k-points) on 16 vCPUs, summing to 60 min.", "BoltzTraP2, band interpolation and Boltzmann transport (80 atoms, 36 bands, 530 irreducible k-points): 9 s on 4 vCPUs (AMD EPYC).", "Together these used 16 vCPU-hours."]}}